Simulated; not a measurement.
{"formula": "Rb2K5O2Br3", "space_group": "I4/mmm", "property": "spin–orbit splittings at the band edges", "method": {"name": "r²SCAN with spin–orbit coupling", "program": "dft", "known_error": "In our tests on 11 semiconductors with no atom heavier than tellurium, r²SCAN's split-off energies were typically 5% under the measured ones (in Carrier and Wei, arXiv:cond-mat/0403409), while its gaps are usually too narrow, and its spin splittings have had only one test against measurement (Sakano et al., arXiv:1205.3005)."}, "notes": ["The bands, and so the gap, were made self-consistent with spin–orbit coupling, with no atom moved.", "The crystal has an inversion, which with time reversal keeps every level twofold, so no band's spins are split.", "The remaining notes are on the crystal's structure and ground state.", "The gap in r²SCAN+rVV10 is typically 20 to 30% too narrow, by our tests."], "structure": {"cell": {"a": 5.143, "c": 27.315}, "sites": [["Rb", "4e", 0, 0, 0.1919], ["K", "2a", 0, 0, 0], ["K", "8g", 0, 0.5, 0.0932], ["O", "4e", 0, 0, 0.095], ["Br", "2b", 0, 0, 0.5], ["Br", "4e", 0, 0, 0.3205]], "relaxed_in": "r²SCAN+rVV10", "starting_structure": "a calculated one from the Alexandria database"}, "values": {"r²SCAN_gap_without_the_coupling_eV": 1.35, "r²SCAN_gap_with_the_coupling_eV": 1.35, "valence_top_at": "Γ", "conduction_bottom_at": "Γ", "valence_spin_splitting_meV": 0, "valence_spin_splitting_coefficient_α_eV_Å": 0, "conduction_spin_splitting_meV": 0, "conduction_spin_splitting_coefficient_α_eV_Å": 0}, "ground_state": {"method": "r²SCAN+rVV10", "program": "dft", "energy_above_hull_meV_per_atom": 0, "magnetic_order": "none"}, "notes_on_the_results": {"notes": ["Without the coupling, neither edge is a threefold level that lies clear of the other bands, so no split-off energy is given."]}, "run_times": {"this_property": ["r²SCAN single point, 2 runs (12 atoms): 11 s (25 k-points) and 17 s (100 k-points) on 4 vCPUs (Intel Xeon).", "r²SCAN single point with band energies, 2 runs (12 atoms, 25 k-points): 10 s (bands at 3 k-points) and 21 s (bands at 31 k-points) on 4 vCPUs (Intel Xeon).", "r²SCAN+SOC single point with band energies (12 atoms, 25 k-points, with a search for the band edges over many further k-points): 8 s on 16 vCPUs (AMD EPYC).", "Together these used 6.1 vCPU-minutes."]}}